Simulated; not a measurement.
{"formula": "ZnIn3", "space_group": "R-3m", "property": "electric field gradients and quadrupole couplings", "method": {"name": "r²SCAN", "program": "dft", "known_error": "In our tests on 74 crystals, 83 quadrupole couplings of various elements lay typically 10% from the measured ones, and within 25% four times in five, though small ones can be far off."}, "notes": ["The gradients are for atoms at rest. Vzz is the tensor's principal value of largest size. A coupling is the size of eQVzz/h, for the isotope's tabulated quadrupole moment Q (Stone, IAEA, INDC(NDS)-0833, 2021). A site's number counts its element's sites in the structure's order.", "Spin–orbit coupling is left out, which can move the gradients at and beside In. In our tests it moved some heavy elements' by next to nothing, and Bi's in Bi₂Se₃ by over half."], "caution": "Some of these results are doubtful; see the notes after them.", "values": {"sites": {"Zn": {"Vzz_1e21_V_per_m2": -4.09, "asymmetry": 0.0, "isotope": "67Zn", "quadrupole_coupling_size_MHz": 12.1, "highest_NQR_line_MHz": 3.62}, "In1": {"Vzz_1e21_V_per_m2": -9.78, "asymmetry": 0.0, "Vzz_axis": "along c", "isotope": "115In", "quadrupole_coupling_size_MHz": 183, "highest_NQR_line_MHz": 30.4}, "In2": {"Vzz_1e21_V_per_m2": -9.1, "asymmetry": 0.0, "Vzz_axis": "along c", "isotope": "115In", "quadrupole_coupling_size_MHz": 170, "highest_NQR_line_MHz": 28.3}}}, "structure": {"cell": {"a": 3.587, "c": 25.679}, "sites": [["Zn", "3a", 0, 0, 0], ["In", "3b", 0, 0, 0.5], ["In", "6c", 0, 0, 0.2581]], "relaxed_in": "r²SCAN", "starting_structure": "a calculated one from the Alexandria database"}, "ground_state": {"method": "r²SCAN", "program": "dft", "energy_above_hull_meV_per_atom": 60, "magnetic_order": "none"}, "notes_on_the_results": {"notes": ["By Löwdin's projections, In1's p orbital along the axis of Vzz holds 0.67 electrons, and the two across it 0.54 each on average; In2's p orbital along the axis of Vzz holds 0.84 electrons, and the two across it 0.63 each on average. These counts move charge from anions to cations, so they compare only between sites with like neighbours, and to about 0.03 electron. In our tests such counts followed large changes of a gradient, but not always those of about 10%.", "At Zn, a coarser mesh of k-points may change the gradient by up to a quarter, or by 0.04 × 10²¹ V/m² where it is small."]}, "run_times": {"this_property": ["r²SCAN single point with electric field gradients, 2 runs (4 atoms): 13 s (5,488 k-points) and 19 s (12,250 k-points) on 16 vCPUs (AMD EPYC).", "r²SCAN single point (4 atoms, 2,700 k-points): 28 s on 4 vCPUs (AMD EPYC).", "Together these used 10 vCPU-minutes."]}}